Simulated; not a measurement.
{"case": "B in place of Ge at the interface of TiGe₂(010) on Ge(001)", "method": "The results below are calculated by density functional theory, and not measured. Each follows the name of its functional. The learned potential PET-MAD relaxed 287 starting structures. From its lowest, undistorted sites and displacements of the best, r²SCAN in our DFT code (PAW, 500 eV, Gaussian smearing of 0.1 eV) relaxed 35 to 0.02 eV/Å on a shifted 3×3 k-mesh, and gave the listed sites' values on 5×5. The slab has a dipole correction. Its two ends are held, at the distance that PET-MAD's relaxation or else the clean cell gave, unless r²SCAN's stress across it was over 0.3 GPa and so reset that. HSE06, also in our DFT code, ran on the whole cell at r²SCAN's structures. Its value is its difference from r²SCAN on 2×2, added to r²SCAN's. Taking that on 2×2 with another shift instead moves the energies and shifts that are given by up to 0.03 eV. For 3 of HSE06's sites our DFT code warned that a state with a gap or unpaired electrons might lie lower, which wasn't pursued. Band edges are the bulk crystal's in the same functional, placed in the cell by the potential at its atoms. A site has spin only where a moment is given. Nothing has spin–orbit coupling.", "check_against_measurements": "This method failed its check against measurements: r²SCAN missed 14 segregation and partition energies at silicides and germanides by 0.46 eV (root mean square), against 0.28 eV for guessing zero, though nearly all of those rest on one study each and about half weren't at equilibrium. Its shifts at the lowest site missed 22 measured changes in the effective barrier, mostly at unknown densities of dopant, by 0.26 eV, against 0.29 eV for guessing no change, and had the right sign for only 11 of the 15 that were 0.1 eV or more. No measurement tested the segregation energy from the semiconductor's interior, which site is lowest, the barriers themselves, or any value in HSE06 or at the lower density.", "numerical_checks": "In 24 cases at contacts, r²SCAN single points in VASP came within 0.08 eV of our DFT code's for one segregation energy each and any shift, and a finer k-mesh moved those by up to 0.04 eV. A longer search found no lower site for that energy but for a form of Se in Si that only a dense sheet can take. A slab thinner by a fifth moved four dopants' energies at one contact by up to 0.07 eV from the semiconductor's interior and 0.13 eV from the metal's.", "limits": "This is one ordered interface at 0 K, with one dopant atom in each cell. It has no steps, dislocations, vacancies, clusters or second phases, which can dominate a real sample, and nothing tests whether so much of the dopant would dissolve.", "interface": "Calculated figures here are r²SCAN's, unless another method is named. TiGe₂ (C54, space group Fddd, with a = 8.62, b = 5.04 and c = 8.75 Å before straining) is laid with its (010) face on Ge(001), and its [1 0 0] direction along the semiconductor's [3 1 0]. The semiconductor has r²SCAN's own lattice, and the contact is strained to fit it, by +4.1% along that direction and +2.6% across it. That leaves it under a mean tension of 5.4 GPa, which a relaxed film lacks. That stress lowers a dopant's energy inside the contact by about 0.17 eV for each 5 Å³ that it adds, and does the opposite for one that shrinks the crystal. This orientation was picked because it fits a small cell, and needn't be the one in which a real film grows. The Ge ends in a plane of 5 Ge, with 1 bond between those atoms. The next plane has 2 Ge and 1 Ti, and the one over it 3 Ge and 2 Ti. At the interface, 3 Ge and 1 Ti lie off the contact's own sites, and are counted with it. The bonds from the semiconductor to the contact, up to 1.2 times the sum of the covalent radii, are 10 Ge–Ti of 2.63 to 3.35 Å and 5 Ge–Ge of 2.53 to 2.79 Å. The slab has 30 Å of the semiconductor under 16 Å of the contact. The contact's far face is held on the strained crystal's sites, and is covered by 2 hydrogen atoms, since it turned magnetic when bare. The clean slab is calculated without spin, though r²SCAN would give that face moments of up to 0.3 μB an atom. Hydrogen closes every bond of the semiconductor's far face. The learned potential PET-MAD searched over where each crystal ends and how the two lie, with single atoms of Ti and Ge added or removed, and r²SCAN relaxed 10 of its lowest structures. The lowest of those was taken. Short anneals with that potential then found no lower arrangement of the same atoms. The search may have missed a lower structure, and kept only abrupt ones, so any mixing or further reaction of the two crystals is left out. The structure wasn't compared with a measured one.", "definitions": "The segregation energy is that of the cell with B on the lowest site found at the interface, less that with it on the lowest found in one side's interior, both in place of Ge. It is negative where the dopant prefers the interface, which reaches from about 3.7 Å under the boundary to 3.3 Å over it. The boundary is the height at which Ge, below, meets TiGe₂. The energies in sites count from that lowest site at the interface. Every cell is neutral and has one dopant, so in an interior too the dopants form a sheet. Its carriers can pass to the other side, 1 to 2 nm away, so that reference isn't a bulk crystal's at a set Fermi level. The shift is the doped cell's barrier for electrons less the clean cell's, from the electrostatic potential at the deep atoms of each side, so that it includes any band bending in the first 1 to 2 nm. The barrier for holes changes by as much the other way. A barrier lies between the Fermi level and a band edge of bulk Ge, and is negative where the Fermi level is in that band. B was also tried in place of Ti or as an interstitial, with DFT only where the potential put that near the lowest. Sites that replace different atoms are compared at the chemical potentials that the crystals Ge and TiGe₂ set.", "warnings": ["In r²SCAN the fit leaves TiGe₂ under a mean tension of 5.4 GPa, which can move a misfitting dopant's energy there by tenths of an eV from a relaxed film's.", "There is no value at a lower density, so how far the results are from a lone dopant's is untested.", "Some of these results are doubtful; see the notes after them."], "dopant_density_in_1e14_per_cm2": 1.24, "segregation_energy_eV": {"from the interior of Ge": {"r2SCAN": -0.65, "HSE06": -1.0}, "from the interior of TiGe₂": {"r2SCAN": -1.62, "HSE06": -1.89}}, "electron_barrier_shift_eV": {"r2SCAN": -0.01, "HSE06": -0.02}, "lowest_site_at_the_interface": {"relaxed_in": "r2SCAN", "place": "the first atomic layer of TiGe₂", "sort": "in place of Ge", "height_over_the_boundary_A": 0.7, "neighbours": "2 Ge at 2.07 to 2.18 Å and 3 Ti at 2.22 to 2.29 Å", "replaces_atom": 151, "largest_move_of_another_atom_A": 0.6}, "partition_energy_eV": {"inside TiGe₂ less inside Ge": {"r2SCAN": 0.97, "HSE06": 0.89}}, "barriers_eV": {"r2SCAN": {"clean": {"for electrons": 0.32, "for holes": 0.03}, "doped": {"for electrons": 0.31, "for holes": 0.04}}, "HSE06": {"clean": {"for electrons": 0.59, "for holes": 0.16}, "doped": {"for electrons": 0.57, "for holes": 0.18}}}, "over_all_sorts_of_site_in_r2SCAN": {"lowest_sort": {"at the interface": "in place of Ge", "inside Ge": "in place of Ge", "inside TiGe₂": "as an interstitial"}, "segregation_energy_eV": {"from the interior of Ge": -0.65, "from the interior of TiGe₂": -1.18}, "electron_barrier_shift_eV": -0.01}, "sites": [{"relaxed_in": "r2SCAN", "place": "the interior of Ge", "sort": "in place of Ge", "height_over_the_boundary_A": -16.1, "neighbours": "4 Ge at 2.15 Å", "replaces_atom": 49, "counts_as_the_interface": false, "energy_eV": {"r2SCAN": 0.65, "HSE06": 1.0}, "raises_the_upper_ends_levels_against_the_lowers_by_eV": {"r2SCAN": -0.22}}, {"relaxed_in": "r2SCAN", "place": "the seventh atomic layer of Ge", "sort": "in place of Ge", "height_over_the_boundary_A": -9.0, "neighbours": "4 Ge at 2.14 to 2.15 Å", "replaces_atom": 54, "counts_as_the_interface": false, "energy_eV": {"r2SCAN": 0.6}, "raises_the_upper_ends_levels_against_the_lowers_by_eV": {"r2SCAN": -0.13}}, {"relaxed_in": "r2SCAN", "place": "the third atomic layer of Ge", "sort": "in place of Ge", "height_over_the_boundary_A": -3.5, "neighbours": "4 Ge at 2.10 to 2.14 Å", "replaces_atom": 98, "counts_as_the_interface": true, "energy_eV": {"r2SCAN": 0.26, "HSE06": 0.5}, "electron_barrier_shift_eV": {"r2SCAN": 0.1, "HSE06": 0.17}}, {"relaxed_in": "r2SCAN", "place": "the second atomic layer of Ge", "sort": "in place of Ge", "height_over_the_boundary_A": -2.1, "neighbours": "4 Ge at 2.08 to 2.14 Å", "replaces_atom": 104, "counts_as_the_interface": true, "energy_eV": {"r2SCAN": 0.4}, "electron_barrier_shift_eV": {"r2SCAN": 0.08}}, {"relaxed_in": "r2SCAN", "place": "the first atomic layer of Ge", "sort": "in place of Ge", "height_over_the_boundary_A": -0.5, "neighbours": "3 Ge at 2.11 to 2.16 Å and 2 Ti at 2.44 to 2.45 Å", "replaces_atom": 115, "counts_as_the_interface": true, "energy_eV": {"r2SCAN": 0.69}, "electron_barrier_shift_eV": {"r2SCAN": 0.0}}, {"relaxed_in": "r2SCAN", "place": "the first atomic layer of TiGe₂", "sort": "in place of Ge", "height_over_the_boundary_A": 0.7, "neighbours": "2 Ge at 2.07 to 2.18 Å and 3 Ti at 2.22 to 2.29 Å", "replaces_atom": 151, "largest_move_of_another_atom_A": 0.6, "counts_as_the_interface": true, "energy_eV": {"r2SCAN": 0.0, "HSE06": 0.0}, "electron_barrier_shift_eV": {"r2SCAN": -0.01, "HSE06": -0.02}}, {"relaxed_in": "r2SCAN", "place": "the second atomic layer of TiGe₂", "sort": "in place of Ge", "height_over_the_boundary_A": 1.8, "neighbours": "4 Ge at 2.09 to 2.55 Å and 2 Ti at 2.22 to 2.58 Å", "replaces_atom": 138, "counts_as_the_interface": true, "energy_eV": {"r2SCAN": 0.35}, "electron_barrier_shift_eV": {"r2SCAN": -0.02}}, {"relaxed_in": "r2SCAN", "place": "the interior of TiGe₂", "sort": "as an interstitial", "height_over_the_boundary_A": 7.6, "neighbours": "4 Ge at 2.11 to 2.12 Å and 4 Ti at 2.66 to 2.72 Å", "counts_as_the_interface": false, "energy_eV": {"r2SCAN": 1.23}}, {"relaxed_in": "r2SCAN", "place": "the interior of TiGe₂", "sort": "in place of Ge", "height_over_the_boundary_A": 7.9, "neighbours": "3 Ge at 2.36 to 2.68 Å and 4 Ti at 2.44 to 2.76 Å", "replaces_atom": 179, "counts_as_the_interface": false, "energy_eV": {"r2SCAN": 1.64}}, {"relaxed_in": "r2SCAN", "place": "the interior of TiGe₂", "sort": "in place of Ge", "height_over_the_boundary_A": 8.9, "neighbours": "3 Ge at 2.47 to 2.64 Å and 3 Ti at 2.48 to 2.67 Å", "replaces_atom": 159, "counts_as_the_interface": false, "energy_eV": {"r2SCAN": 1.62, "HSE06": 1.89}}, {"relaxed_in": "r2SCAN", "place": "the interior of TiGe₂", "sort": "as an interstitial", "height_over_the_boundary_A": 8.9, "neighbours": "4 Ge at 2.10 to 2.11 Å and 4 Ti at 2.60 to 2.73 Å", "counts_as_the_interface": false, "energy_eV": {"r2SCAN": 1.18}}], "change_in_an_electrons_potential_energy": {"about": "In r²SCAN, with the dopant on that lowest site: the median over the other atoms in slices of 4 Å, against the deep atoms of Ge.", "height_over_the_boundary_A": [-30, -26, -22, -18, -14, -10, -6, -2, 2, 6, 10, 14, 16], "eV": [0.0, 0.0, 0.0, 0.0, 0.0, 0.0, -0.01, -0.01, 0.01, 0.01, 0.01, 0.01, 0.01]}, "structures": {"about": "Cartesian positions in Å, both relaxed in r²SCAN. The doped one has the lowest site at the interface, and began from PET-MAD's relaxed structure. Atoms count from 1.", "cell": [[4.013, 8.0261, 0.0], [-8.0261, 4.013, 0.0], [0.0, 0.0, 62.6344]], "boundary_z": 38.1, "held_atoms": [1, 2, 8, 9, 15, 16, 22, 23, 29, 30, 36, 37, 38, 39, 40, 41, 42, 43, 44, 45, 169, 172, 173, 174, 175, 176, 193, 196, 197, 198, 199, 200, 201, 202], "clean": ["Ge -4.317 3.997 7.883", "Ge -3.966 6.003 9.213", "Ge -1.964 1.995 10.626", "Ge -2.014 4.001 12.040", "Ge 4.006 8.014 13.456", "Ge -0.001 1.995 14.873", "Ge -2.007 10.021 16.292", "Ge -4.317 8.010 7.883", "Ge -3.966 10.017 9.213", "Ge -1.964 6.008 10.626", "Ge -2.014 8.014 12.040", "Ge -0.007 4.001 13.456", "Ge -0.001 6.008 14.874", "Ge -6.020 6.008 16.291", "Ge 3.709 8.010 7.883", "Ge 0.047 1.990 9.213", "Ge -1.964 10.021 10.626", "Ge -6.027 4.001 12.040", "Ge -0.007 8.014 13.456", "Ge -0.001 10.021 14.874", "Ge 2.006 6.008 16.291", "Ge -0.304 3.997 7.883", "Ge 0.047 6.003 9.213", "Ge -5.977 6.008 10.626", "Ge 1.999 4.001 12.040", "Ge -4.020 4.001 13.456", "Ge -4.014 6.008 14.874", "Ge -2.007 1.995 16.292", "Ge -0.304 8.010 7.883", "Ge -3.966 1.990 9.213", "Ge 2.049 6.008 10.626", "Ge 1.999 8.014 12.040", "Ge -4.020 8.014 13.456", "Ge -4.014 10.021 14.874", "Ge -2.007 6.008 16.291", "H -5.823 3.997 7.619", "H -3.665 3.997 6.500", "H -3.666 8.010 6.500", "H -5.823 8.010 7.619", "H 2.203 8.009 7.619", "H -7.678 3.997 6.500", "H 0.348 3.996 6.500", "H -1.811 3.996 7.618", "H -1.810 8.010 7.618", "H 0.349 8.010 6.500", "Ge -6.020 4.001 17.710", "Ge 0.000 8.014 19.128", "Ge 0.000 10.021 20.545", "Ge 2.007 6.007 21.965", "Ge 2.007 8.015 23.382", "Ge -4.010 8.015 24.800", "Ge -4.016 10.021 26.219", "Ge -2.008 6.006 27.638", "Ge -2.018 8.019 29.048", "Ge 0.001 4.002 30.498", "Ge -6.020 8.014 17.710", "Ge -4.013 4.002 19.128", "Ge -4.013 6.008 20.547", "Ge -2.007 1.995 21.964", "Ge -2.006 4.001 23.383", "Ge -4.014 12.027 24.801", "Ge 0.003 1.993 26.221", "Ge -2.008 10.024 27.632", "Ge -6.008 4.004 29.050", "Ge -0.017 8.014 30.459", "Ge 2.006 8.014 17.710", "Ge -4.014 8.014 19.128", "Ge -4.013 10.020 20.546", "Ge -2.005 6.008 21.965", "Ge -2.003 8.015 23.383", "Ge 0.000 4.000 24.803", "Ge 0.001 6.005 26.223", "Ge -6.013 6.011 27.638", "Ge -6.019 8.008 29.071", "Ge -4.001 3.992 30.476", "Ge -2.007 4.001 17.709", "Ge -4.013 12.027 19.128", "Ge 0.000 1.995 20.546", "Ge -2.005 10.020 21.964", "Ge -6.020 4.000 23.383", "Ge 0.003 8.013 24.804", "Ge 0.003 10.022 26.220", "Ge 2.006 6.001 27.644", "Ge 2.003 8.010 29.054", "Ge -4.011 8.012 30.490", "Ge -2.007 8.014 17.710", "Ge 0.000 4.001 19.128", "Ge 0.001 6.008 20.546", "Ge -6.020 6.007 21.965", "Ge -6.019 8.014 23.384", "Ge -4.013 4.001 24.800", "Ge -4.011 6.009 26.216", "Ge -2.003 1.994 27.640", "Ge -1.997 4.001 29.061", "Ge -4.005 12.033 30.455", "Ge -0.012 6.030 31.899", "Ge -6.019 6.008 33.293", "Ge 2.021 4.071 34.597", "Ge -4.032 3.972 36.150", "Ge -4.679 6.112 37.391", "Ge -0.001 10.005 31.891", "Ge 2.011 6.103 33.287", "Ge 2.022 8.025 34.861", "Ge -4.071 8.090 36.052", "Ge -3.947 9.937 37.687", "Ge -3.998 5.991 31.902", "Ge -2.025 1.942 33.332", "Ge -1.991 3.926 34.753", "Ge -7.962 3.998 36.287", "Ge 0.751 2.034 37.564", "Ge -4.007 10.044 31.882", "Ge -2.000 5.974 33.351", "Ge -2.002 8.006 34.742", "Ge 0.090 3.965 36.077", "Ge -0.496 5.888 37.532", "Ge -0.013 1.975 31.902", "Ge -2.004 10.008 33.308", "Ge -6.051 3.995 34.725", "Ge -0.050 8.008 36.244", "Ge -0.344 10.064 37.753", "Ti -0.014 3.881 39.415", "Ti -3.162 2.598 40.757", "Ge -3.361 7.160 39.473", "Ge -5.125 4.193 39.696", "Ge -3.938 11.233 40.814", "Ge -6.399 6.238 40.622", "Ti 1.880 7.693 42.160", "Ti -1.082 6.689 43.173", "Ge -5.523 3.022 42.038", "Ge -2.810 8.366 42.038", "Ge -5.832 7.307 43.230", "Ge -4.474 9.988 43.286", "Ti -0.130 3.659 44.441", "Ge -3.470 6.980 44.469", "Ge -4.815 4.372 44.485", "Ti -2.197 9.710 39.639", "Ti -5.111 8.637 40.775", "Ge 2.001 8.142 39.625", "Ge 1.743 5.841 38.697", "Ge -1.727 5.338 40.879", "Ge -0.437 8.145 40.802", "Ti -4.151 5.683 41.913", "Ti -7.201 4.676 43.215", "Ge 0.620 5.046 41.954", "Ge -0.767 2.286 41.853", "Ge 0.185 9.393 43.241", "Ge -2.478 3.963 43.213", "Ti -2.136 9.692 44.517", "Ge -1.471 0.998 44.505", "Ge 1.209 6.349 44.527", "Ge -1.886 2.265 38.481", "Ti -2.751 4.735 38.621", "Ti -3.149 2.679 45.737", "Ge -3.812 11.367 45.736", "Ge -6.510 6.018 45.738", "Ti 1.873 7.686 46.969", "Ti -1.136 6.676 48.206", "Ge -5.481 3.017 46.973", "Ge -2.818 8.325 46.977", "Ge -5.819 7.342 48.217", "Ge -4.470 10.018 48.205", "Ti -0.133 3.666 49.464", "Ti -3.140 2.665 50.707", "Ge -3.474 6.982 49.465", "Ge -4.813 4.366 49.461", "Ge -3.784 11.350 50.739", "Ge -6.511 6.014 50.738", "Ti 1.876 7.683 51.925", "Ti -1.133 6.675 53.171", "Ge -5.412 3.094 51.994", "Ge -2.873 8.256 52.000", "Ge -5.812 7.353 53.171", "Ge -4.481 10.014 53.172", "Ti -0.128 3.669 54.413", "Ge -3.476 7.004 54.413", "Ge -4.807 4.343 54.413", "Ti -5.145 8.658 45.739", "Ge -1.781 5.321 45.715", "Ge -0.474 8.031 45.747", "Ti -4.140 5.678 46.951", "Ti -7.155 4.675 48.215", "Ge 0.546 5.006 46.987", "Ge -0.812 2.326 46.987", "Ge 0.191 9.363 48.213", "Ge -2.468 4.010 48.212", "Ti -2.142 9.683 49.463", "Ti -5.145 8.686 50.708", "Ge -1.475 0.959 49.459", "Ge 1.210 6.379 49.458", "Ge -1.776 5.330 50.738", "Ge -0.495 8.020 50.738", "Ti -4.143 5.674 51.929", "Ti -7.153 4.669 53.171", "Ge 0.606 5.098 51.992", "Ge -0.866 2.237 51.996", "Ge 0.208 9.360 53.171", "Ge -2.475 3.995 53.172", "Ti -2.135 9.689 54.413", "Ge -1.470 0.984 54.413", "Ge 1.213 6.350 54.413", "H -0.134 3.675 56.134", "H -2.142 9.676 56.134"], "doped": ["Ge -4.317 3.997 8.025", "Ge -3.966 6.003 9.356", "Ge -1.965 1.992 10.770", "Ge -2.018 3.998 12.186", "Ge 4.001 8.013 13.605", "Ge -0.008 1.994 15.024", "Ge -2.015 10.021 16.444", "Ge -4.317 8.010 8.026", "Ge -3.966 10.017 9.356", "Ge -1.964 6.005 10.771", "Ge -2.018 8.012 12.186", "Ge -0.012 4.000 13.605", "Ge -0.008 6.007 15.024", "Ge -6.028 6.008 16.444", "Ge 3.709 8.010 8.025", "Ge 0.047 1.990 9.355", "Ge -1.964 10.018 10.771", "Ge -6.031 3.999 12.186", "Ge -0.012 8.013 13.605", "Ge -0.008 10.020 15.024", "Ge 1.998 6.008 16.444", "Ge -0.304 3.997 8.025", "Ge 0.047 6.003 9.355", "Ge -5.978 6.005 10.771", "Ge 1.995 3.999 12.186", "Ge -4.025 4.000 13.605", "Ge -4.021 6.007 15.024", "Ge -2.015 1.995 16.444", "Ge -0.304 8.010 8.025", "Ge -3.966 1.990 9.355", "Ge 2.048 6.005 10.771", "Ge 1.995 8.012 12.186", "Ge -4.025 8.013 13.604", "Ge -4.021 10.020 15.024", "Ge -2.015 6.008 16.444", "H -5.823 3.997 7.761", "H -3.665 3.997 6.643", "H -3.666 8.010 6.643", "H -5.823 8.010 7.762", "H 2.203 8.009 7.762", "H -7.678 3.997 6.642", "H 0.348 3.996 6.643", "H -1.811 3.996 7.761", "H -1.810 8.010 7.760", "H 0.349 8.010 6.643", "Ge -6.031 4.002 17.864", "Ge -0.012 8.016 19.284", "Ge -0.014 10.023 20.703", "Ge 1.992 6.011 22.124", "Ge 1.989 8.019 23.543", "Ge -4.028 8.020 24.965", "Ge -4.035 10.027 26.384", "Ge -2.027 6.015 27.807", "Ge -2.042 8.028 29.220", "Ge -0.026 4.012 30.671", "Ge -6.030 8.015 17.864", "Ge -4.025 4.004 19.284", "Ge -4.027 6.010 20.705", "Ge -2.022 1.999 22.123", "Ge -2.024 4.005 23.545", "Ge -4.033 12.033 24.964", "Ge -0.019 2.000 26.386", "Ge -2.029 10.033 27.802", "Ge -6.031 4.011 29.228", "Ge -0.033 8.029 30.624", "Ge 1.996 8.015 17.864", "Ge -4.025 8.016 19.284", "Ge -4.026 10.023 20.704", "Ge -2.020 6.011 22.125", "Ge -2.021 8.018 23.545", "Ge -0.018 4.005 24.965", "Ge -0.020 6.011 26.387", "Ge -6.038 6.015 27.807", "Ge -6.046 8.014 29.240", "Ge -4.023 4.010 30.657", "Ge -2.017 4.002 17.864", "Ge -4.025 12.029 19.284", "Ge -0.014 1.997 20.704", "Ge -2.020 10.024 22.124", "Ge -6.037 4.005 23.545", "Ge -0.015 8.019 24.967", "Ge -0.019 10.028 26.386", "Ge 1.985 6.005 27.808", "Ge 1.981 8.016 29.215", "Ge -4.040 8.014 30.660", "Ge -2.017 8.015 17.864", "Ge -0.012 4.003 19.284", "Ge -0.013 6.010 20.704", "Ge -6.034 6.011 22.125", "Ge -6.035 8.018 23.546", "Ge -4.032 4.007 24.965", "Ge -4.032 6.014 26.386", "Ge -2.025 2.004 27.807", "Ge -2.022 4.011 29.233", "Ge -4.036 12.035 30.626", "Ge -0.042 6.048 32.066", "Ge -6.056 6.008 33.480", "Ge 1.951 4.073 34.790", "Ge -4.063 3.988 36.254", "Ge -4.728 6.113 37.470", "Ge -0.011 10.018 32.061", "Ge 1.967 6.104 33.464", "Ge 1.987 8.034 35.028", "Ge -4.130 8.134 36.213", "Ge -4.019 9.934 37.888", "Ge -4.022 6.008 32.096", "Ge -2.038 1.966 33.515", "Ge -1.984 3.962 34.936", "Ge -8.002 3.966 36.448", "Ge 0.752 1.965 37.719", "Ge -4.046 10.041 32.052", "Ge -2.014 6.014 33.542", "Ge -2.031 8.053 34.941", "Ge 0.049 3.990 36.345", "Ge -0.515 5.960 37.791", "Ge -0.038 1.979 32.071", "Ge -2.029 10.003 33.449", "Ge -6.097 3.961 34.877", "Ge -0.066 8.061 36.451", "Ge -0.072 10.121 38.008", "Ti -0.230 3.703 39.433", "Ti -3.178 2.578 40.758", "Ge -3.362 7.127 39.505", "Ge -5.165 4.209 39.742", "Ge -3.863 11.282 40.809", "Ge -6.389 6.325 40.613", "Ti 1.850 7.642 41.968", "Ti -1.102 6.660 43.181", "Ge -5.520 2.994 42.074", "Ge -2.776 8.371 42.040", "Ge -5.833 7.317 43.228", "Ge -4.482 9.998 43.271", "Ti -0.136 3.649 44.452", "Ge -3.474 6.970 44.466", "Ge -4.791 4.374 44.493", "Ti -2.160 9.699 39.662", "Ti -5.062 8.721 40.789", "Ge 2.342 8.677 39.518", "Ge 1.613 6.162 39.129", "Ge -1.779 5.305 40.897", "Ge -0.443 8.092 40.746", "Ti -4.171 5.666 41.952", "Ti -7.167 4.695 43.233", "Ge 0.608 5.032 41.948", "Ge -0.761 2.276 41.895", "Ge 0.217 9.349 43.241", "Ge -2.483 3.939 43.222", "Ti -2.126 9.689 44.510", "Ge -1.460 0.973 44.489", "Ge 1.204 6.358 44.500", "B -2.095 2.535 38.786", "Ti -2.751 4.645 38.595", "Ti -3.143 2.651 45.731", "Ge -3.797 11.359 45.734", "Ge -6.501 6.012 45.735", "Ti 1.877 7.678 46.957", "Ti -1.133 6.669 48.198", "Ge -5.467 3.006 46.972", "Ge -2.821 8.323 46.975", "Ge -5.817 7.342 48.210", "Ge -4.471 10.019 48.207", "Ti -0.129 3.666 49.459", "Ti -3.139 2.661 50.706", "Ge -3.471 6.979 49.461", "Ge -4.809 4.361 49.459", "Ge -3.781 11.347 50.737", "Ge -6.509 6.014 50.735", "Ti 1.877 7.682 51.924", "Ti -1.133 6.675 53.171", "Ge -5.414 3.089 51.996", "Ge -2.870 8.260 51.999", "Ge -5.812 7.353 53.171", "Ge -4.481 10.014 53.172", "Ti -0.128 3.669 54.413", "Ge -3.476 7.004 54.413", "Ge -4.807 4.343 54.413", "Ti -5.138 8.675 45.719", "Ge -1.784 5.314 45.717", "Ge -0.476 8.016 45.739", "Ti -4.139 5.667 46.956", "Ti -7.148 4.669 48.208", "Ge 0.551 5.007 46.967", "Ge -0.809 2.312 46.971", "Ge 0.199 9.352 48.212", "Ge -2.461 3.998 48.208", "Ti -2.139 9.681 49.455", "Ti -5.144 8.685 50.703", "Ge -1.469 0.957 49.458", "Ge 1.209 6.373 49.454", "Ge -1.773 5.327 50.737", "Ge -0.494 8.020 50.737", "Ti -4.142 5.672 51.926", "Ti -7.153 4.669 53.171", "Ge 0.611 5.102 51.994", "Ge -0.867 2.234 51.995", "Ge 0.208 9.360 53.171", "Ge -2.475 3.995 53.172", "Ti -2.135 9.689 54.413", "Ge -1.470 0.984 54.413", "Ge 1.213 6.350 54.413", "H -0.134 3.675 56.134", "H -2.142 9.676 56.134"]}, "notes_on_the_results": {"warnings": ["In r²SCAN the Fermi level of the clean and doped cells lies at or past a band edge of Ge. Carriers then limit the shift, which depends on the method's gap and the slab's thickness.", "Inside TiGe₂, r²SCAN puts B 0.44 eV lower as an interstitial, so the main value from there isn't counted from its lowest site."]}, "run_times": ["r²SCAN relaxation in our DFT code, 41 runs (202 to 203 atoms): 488 to 1,196 s each on 32 vCPUs (AMD EPYC).", "search of the dopant's sites with the learned potential PET-MAD (202 atoms): 1,126 s on 16 vCPUs (AMD EPYC).", "r²SCAN single point in our DFT code, 11 runs (2 to 202 atoms): 5 to 294 s each on 16 vCPUs (AMD EPYC).", "r²SCAN single point in our DFT code, 15 runs (202 to 203 atoms): 260 to 1,328 s each on 32 vCPUs (AMD EPYC).", "HSE06 single point in our DFT code, 10 runs (202 atoms): 330 to 581 s each on 60 vCPUs (AMD EPYC, Intel Xeon).", "run in our DFT code that needed a larger machine (202 atoms): 1,195 s on 60 vCPUs (Intel Xeon).", "r²SCAN band edges of a bulk crystal in our DFT code, 2 runs (2 atoms): 6 to 7 s each on 16 vCPUs (AMD EPYC).", "HSE06 band edges of a bulk crystal in our DFT code (2 atoms): 9 s on 16 vCPUs (AMD EPYC)."]}